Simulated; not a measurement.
{"film": "amorphous In–Ga–Zn oxide (In:Ga:Zn = 5:1:3)", "defect": "an oxygen vacancy", "method": "Plane-wave PAW DFT in VASP 6.6.1, with the potentials In_d, Ga_d_GW, Zn, O and H, at 450 eV, in a periodic amorphous cell of about 72 metal atoms, made self-consistent at the one k-point (¼, ¼, ¼). Each run begins with a rough one in PBEsol, which in a charged cell gives a BRMIX warning, as it starts from neutral atoms. Every run is a single point at a structure that r²SCAN relaxed in our DFT code, in a cell that a learned potential had quenched. A defect's structure is a minimum from a search about one site. It needn't be the lowest there, nor its charge the stable one. The cell has one defect for about 100 O, and a uniform background cancels any charge. Its O are matched to the perfect film's by the least movement, which also names any vacant site, and a distance from the defect is from the nearest of that site and its H. r²SCAN and LAK are meta-GGAs, and HSE06 is a screened hybrid. A shift is a core electron's binding energy, as XPS sees it, less its element's mean in the perfect cell. An initial-state shift has no hole, and is that of the depth of r²SCAN's 1s level, for the metals too. A shift with the hole comes from the cost in total energy of taking an electron from one atom's O 1s, In 3d, Ga 2p or Zn 2p shell and out of the cell, while the valence electrons relax, without spin, and the atoms and the other core electrons are held. That cost less the 1s level's depth is set against its mean over eight O, or two atoms of that metal, drawn at random from the perfect cell, and the difference is added to the initial-state shift. A defect's cell is aligned with the perfect one on the levels of the half of the atoms that lie furthest from the defect. The atoms described are any hydroxyl's O, the nearest metal to any H on metal and, where electrons are trapped, the nearby metal or pair of metals whose spheres gain most s electrons in r²SCAN. Beside an H, those must also match the metals that hold the electrons in our DFT code. If that leaves no O or no metal, the most changed one is added, which is that within 4 Å whose 1s level the defect moves most, up or down. In, Ga and Zn count as bonded to O within 2.65, 2.35 and 2.5 Å, and to H within 2.45, 2.2 and 2.25, and H to O within 1.3.", "film's_making": "The film is modelled by 6 cubic, periodic and stoichiometric cells of 168 atoms, with no surface and no hydrogen of their own. A learned potential cooled each from a melt, at 10 K/ps from 1,900 to 700 K, at no pressure. 2 more of this film's cells were dropped for beginning to crystallise. r²SCAN relaxed the cells to zero pressure, though a cube keeps a shear stress of about 1 GPa, and aged them: it put a vacancy (neutral, and +2) or a proton at each O, or a hydride beside each metal atom, relaxed, undid that and relaxed again, and kept any form that was over 0.04 eV lower with no O–O or metal–metal bond. A wider search can still find lower ones. A sputtered or ALD film isn't made so, and its structure may differ.", "known_errors": "An initial-state shift can have the wrong sign beside a defect: in our first 450 or so defects, r²SCAN's hole added 0.4 to 1.0 eV at a hydroxyl, and took 0.3 to 1.0 eV from a metal with trapped electrons, 0.2 ± 0.1 from a hydride's metal and 0.1 ± 0.2 from an O beside a vacancy. Beside a charged defect that was alone, with no free carriers, the shifts would be roughly 0.2 eV higher for each positive charge and lower for each negative one, which can be 100% of them, and that isn't added. The few drawn atoms leave the zero of the shifts with a hole unsure by about 0.04 eV, or 8% of a shift of 0.5 eV. In five defects' cells, a cutoff of 600 eV or four k-points moved r²SCAN's shifts by at most 0.01 eV, or 2% of their mean size. Between gases, such shifts were within about 5% of those of PySCF with all electrons, though each metal had only two or three gases. No larger cell was tried, and no second code has repeated a film.", "lab_check": "Against hydroxyls' measured O 1s shifts in eight crystalline hydroxides and oxyhydroxides, r²SCAN's were 14% (0.16 eV) off on average, mostly too small, which passes our bar of 25%. LAK's and HSE06's were 12% off. In amorphous InGaZnO₄, ZnGa₂O₄ and ZnAl₂O₄, seven separations of O 1s from a metal's line, less the same in that metal's own oxide, were 92% (0.23 eV) off in r²SCAN, which misses that bar, though the sources themselves scatter by 0.1 to 0.3 eV. The shifts of metal–metal bonds in GaSe and InSe had the right sign and were 33% too small, but are too few for a test. No shift at a vacancy or a hydride was checked.", "series": "XPS shifts: oxygen vacancies in amorphous In–Ga–Zn oxide (In:Ga:Zn = 5:1:3)", "cell": {"name": "cell 2, site 94", "atoms_with_no_defect": "In40 Ga8 Zn24 O96", "side_Å": 12.97, "film's_density_g/cm³": 6.31}, "charge": "+2", "metals_about_the_vacant_site_in_the_perfect_film": "In3", "atoms_within_4_Å_of_the_defect_or_described_below,_by_their_numbers_in_this_cell,_xyz_in_Å": "the vacant site: 0.00 0.00 0.00; In 4: 0.93 -2.07 0.06; O 165: -1.96 1.11 -0.84; O 96: -1.36 -2.12 -0.32; In 6: -0.10 1.43 -2.12; In 33: -2.54 -0.52 0.43; O 87: 0.61 -1.70 2.09; Zn 62: -0.78 -0.49 2.75; In 9: -1.35 2.52 0.71; O 77: -2.06 0.96 1.90; O 164: 0.31 2.93 -0.61; O 160: -0.70 -0.43 -2.92; O 113: 3.20 0.94 -0.54; O 102: 0.81 -2.63 -1.99; O 136: 3.07 -1.83 0.47; O 155: -2.29 -1.68 2.33; Zn 53: -1.84 -2.15 -2.46; O 140: 1.80 1.66 -2.97; O 90: 0.16 0.65 3.93", "about_this_form": ["The perfect film here is a lower form of the cell, to which the search for this defect led, though the drawn atoms are the first form's."], "atoms": [{"line": "O 1s of atom 96", "is": "the most changed O within 4 Å", "neighbours_(and_how_many_O_each_metal_has)": "Zn at 2.11 Å (4 O), In at 2.12 Å (5 O), Zn at 2.20 Å (5 O), In at 2.32 Å (5 O)", "from_the_defect_Å": 2.54, "in_the_perfect_film": "Zn at 2.01 Å (4 O), In at 2.17 Å (6 O), Zn at 2.34 Å (5 O), In at 2.43 Å (6 O), In at 2.48 Å (6 O)", "moved_from_there_Å": 0.36, "initial-state_shift_in_r²SCAN_eV": 0.38, "of_which_the_change_from_the_perfect_film_eV": 0.69, "shift_with_the_hole_eV": {"r²SCAN": 0.02, "LAK": 0.02, "HSE06": 0.02}}, {"line": "In 3d of atom 4", "is": "the most changed metal within 4 Å", "neighbours": "O at 2.06, 2.09, 2.12, 2.19 and 2.32 Å; nearest metal In at 3.06 Å", "from_the_defect_Å": 2.27, "in_the_perfect_film": "O at 2.06, 2.12, 2.22, 2.24, 2.28 and 2.48 Å; nearest metal In at 3.06 Å", "moved_from_there_Å": 0.22, "initial-state_shift_in_r²SCAN_eV": 0.28, "of_which_the_change_from_the_perfect_film_eV": 0.46, "shift_with_the_hole_eV": {"r²SCAN": 0.15, "LAK": 0.16, "HSE06": 0.2}}], "other_atoms_within_4_Å": {"columns": "the atom (and its neighbours), its distance from the defect in Å, its initial-state shift in r²SCAN, and the change in that from the perfect film, in eV", "rows": ["O 165 (In3Zn) 2.40 0.27 0.59", "In 6 (5 O, was 6 O) 2.56 0.14 0.22", "In 33 (5 O, was 6 O) 2.63 0.26 0.30", "O 87 (In2Zn, was In3Zn) 2.76 0.14 0.37", "Zn 62 (4 O) 2.90 0.42 0.36", "In 9 (5 O) 2.94 0.07 0.15", "O 77 (In2Zn2) 2.97 0.43 0.40", "O 164 (In3) 3.00 0.29 0.32", "O 160 (In2Zn2) 3.04 0.00 -0.03", "O 113 (In3) 3.38 -0.45 0.04", "O 102 (In3Zn) 3.40 0.05 0.08", "O 136 (In4) 3.60 0.17 0.11", "O 155 (InZn3) 3.67 0.07 0.34", "Zn 53 (5 O) 3.75 0.18 0.20", "O 140 (In3) 3.85 -0.06 0.03", "O 90 (In2Zn2) 3.99 0.03 0.07"]}, "initial-state_shifts_in_r²SCAN_of_the_cell's_95_O": {"mean_change_from_the_perfect_film_of_the_12_within_4_Å_eV": 0.25, "greatest_eV": {"here": 1.02, "at_the_same_sites_in_the_perfect_film": 0.95}, "number_over_+0.8_eV": {"here": 2, "at_the_same_sites_in_the_perfect_film": 2}}, "rough_addition_to_the_shifts_beside_the_defect_if_it_were_alone,_with_no_background_or_free_carriers,_as_a_point_charge_in_the_film's_calculated_static_permittivity_eV": 0.36, "mean_seconds_for_one_hole_on_16_vCPUs,_with_the_last_two_starting_from_r²SCAN's_orbitals": {"the start in PBEsol": 250, "r²SCAN": 392, "LAK": 480, "HSE06": 2532}, "run_times": ["r²SCAN ground state, with core levels and field gradients, in VASP, 2 runs (167 to 168 atoms): 629 to 741 s each on 16 vCPUs (AMD EPYC, Intel Xeon).", "single points with a core hole in r²SCAN, then LAK, then HSE06, in VASP, 2 runs (167 atoms): 3,481 to 3,831 s each on 16 vCPUs (AMD EPYC, Intel Xeon).", "LAK ground state, with core levels and field gradients, in VASP (167 atoms): 572 s on 16 vCPUs (AMD EPYC).", "HSE06 ground state, with core levels and field gradients, in VASP (167 atoms): 3,310 s on 16 vCPUs (AMD EPYC)."]}